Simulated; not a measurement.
{"material": "amorphous Al₀.₉Ga₀.₁O₀.₉₁N₀.₃₉ on GaN", "family": "amorphous insulators on GaN and silicon carbide", "design": {"channel": "GaN", "host": "Al", "guest": "Ga", "share": 0.1, "nitrogen": 0.3}, "what": "one cell of amorphous Al₀.₉Ga₀.₁O₀.₉₁N₀.₃₉", "formula": "Al50Ga6N22O51", "method": "Quenched from the melt with the learned potential PET-MAD, which also gave the vibrations, and relaxed with its cell in r²SCAN (our DFT code). The gap with vibrations is from one snapshot, so its difference from the gap at rest is noisy. A gap is at Γ. It passes over one filled level for every 20 anions, and up to as many empty ones that are spread over fewer than ten atoms. The optical permittivity is from r²SCAN in VASP.", "check_against_measurements": {"summary": "Barriers for holes were compared with 18 photoemission values from three groups, mostly of simple oxides on GaN. A change of insulator within one group's values was 0.63 eV off, against 1.03 eV for predicting no change, but among the metal oxides alone it was hardly better than predicting no change. Barriers for electrons failed the same check (1.6 eV off, no better than no change), and oxynitrides, the interface's own dipole and the other properties are unchecked.", "properties": {"barrier for holes": {"bar": "missed, with an error in a change of 0.63 eV, where 0.5 was allowed and predicting no change gives 1.03", "least_change_taken_as_resolved": "0.65 eV"}}, "failed": {"barrier for electrons": "an error in a change of 1.63 eV, against a bar of 0.50 and 1.60 for predicting no change"}}, "known_limit": "Against 12 measured cases on GaN and SiC, ten of this method's conduction edges were within about 0.8 eV, as often high as low. MgO's was about 3 eV too low, and that of an oxide of Al and Ti 1.5 eV too high. So a change in the barrier for electrons between insulators was no better than predicting none.", "caveats": ["By our own rule, a cell is partly crystallised if its cations' strongest Bragg peak is over half a perfect crystal's. Glassy ones have 0.15 to 0.4 of it, and some lie between.", "The hybrid's gaps of these glasses can miss those of real films by about 2 eV either way. Silica's is 9.9 eV against a measured 8.9 (Afanas'ev and Stesmans, 2000), and MgO's barriers on GaN are 2.3 eV for holes and 0.1 for electrons, against a measured 1.2 and 2.8 (Supardan and colleagues, 2019)."], "quench_ps": 13.8, "partly_crystallised": false, "gap_ev": {"r2scan": 3.376, "hse06": 4.27, "dielectric_dependent_pbe0": 5.703, "dielectric_dependent_pbe0_with_vibrations": 5.18}, "cations": {"Al": {"anions_around": 4.16, "median_bond_angstrom": 1.825}, "Ga": {"anions_around": 4.0, "median_bond_angstrom": 1.907}}, "largest_force_left_ev_angstrom": 0.065, "structure_from_learned_potential": {"lattice_angstrom": [[11.866, 0.0, 0.0], [0.0, 11.866, 0.0], [0.0, 0.0, 11.866]], "sites_fractional": [["O", 0.9713, 0.0231, 0.1361], ["Al", 0.3693, 0.6751, 0.2713], ["O", 0.1233, 0.4273, 0.6817], ["Al", 0.7317, 0.3401, 0.2752], ["O", 0.637, 0.2247, 0.2362], ["O", 0.4591, 0.6925, 0.7157], ["O", 0.5509, 0.1235, 0.9206], ["O", 0.1213, 0.9149, 0.8276], ["Al", 0.4806, 0.3871, 0.6258], ["Al", 0.8287, 0.0346, 0.106], ["O", 0.788, 0.6239, 0.2992], ["O", 0.8746, 0.7212, 0.523], ["N", 0.3134, 0.7766, 0.8945], ["O", 0.2141, 0.3791, 0.2325], ["Al", 0.4527, 0.9007, 0.164], ["O", 0.7147, 0.8471, 0.6513], ["Al", 0.4884, 0.4576, 0.3556], ["O", 0.0194, 0.3597, 0.4557], ["Al", 0.7124, 0.1389, 0.3315], ["Al", 0.0962, 0.4665, 0.5373], ["Al", 0.3097, 0.273, 0.2544], ["Al", 0.2706, 0.8043, 0.4804], ["Al", 0.8984, 0.517, 0.9452], ["Al", 0.4847, 0.5279, 0.0946], ["Al", 0.6985, 0.4514, 0.0765], ["Al", 0.2024, 0.5087, 0.1475], ["N", 0.7446, 0.4721, 0.9339], ["Al", 0.1179, 0.6378, 0.3429], ["Al", 0.4318, 0.7504, 0.9972], ["Al", 0.2247, 0.6424, 0.8918], ["O", 0.7725, 0.039, 0.2461], ["N", 0.6919, 0.9452, 0.8469], ["O", 0.5296, 0.4922, 0.7255], ["O", 0.0449, 0.5979, 0.598], ["Al", 0.2522, 0.3939, 0.7593], ["O", 0.5587, 0.3917, 0.0899], ["O", 0.7064, 0.7387, 0.9487], ["O", 0.8008, 0.2521, 0.3765], ["N", 0.7151, 0.853, 0.3924], ["Al", 0.2164, 0.894, 0.9408], ["Al", 0.9285, 0.614, 0.2251], ["N", 0.2068, 0.0972, 0.6955], ["N", 0.4817, 0.5739, 0.2532], ["O", 0.9755, 0.5939, 0.3799], ["Al", 0.6545, 0.6008, 0.9047], ["Al", 0.0681, 0.6992, 0.0797], ["Al", 0.8422, 0.5935, 0.4426], ["Al", 0.378, 0.812, 0.7474], ["O", 0.5599, 0.9232, 0.2621], ["Al", 0.7175, 0.896, 0.2467], ["O", 0.8913, 0.8021, 0.857], ["O", 0.4725, 0.9303, 0.7642], ["O", 0.3935, 0.7626, 0.1482], ["O", 0.1185, 0.0026, 0.2799], ["Ga", 0.236, 0.1413, 0.8445], ["N", 0.645, 0.444, 0.3414], ["Ga", 0.3233, 0.3282, 0.0076], ["O", 0.6193, 0.0849, 0.4288], ["O", 0.8094, 0.4563, 0.501], ["Ga", 0.052, 0.8919, 0.1927], ["Al", 0.8803, 0.3182, 0.49], ["O", 0.6504, 0.5844, 0.118], ["Al", 0.6573, 0.4319, 0.4948], ["Al", 0.0206, 0.735, 0.5459], ["Al", 0.6108, 0.9531, 0.6949], ["O", 0.8546, 0.242, 0.6074], ["N", 0.9207, 0.6424, 0.0492], ["O", 0.3672, 0.7313, 0.4036], ["N", 0.2889, 0.863, 0.6291], ["Al", 0.6921, 0.1003, 0.8893], ["O", 0.6475, 0.0949, 0.6595], ["O", 0.786, 0.1362, 0.0066], ["O", 0.2517, 0.1711, 0.3367], ["O", 0.3395, 0.4693, 0.0768], ["N", 0.2885, 0.5309, 0.8161], ["N", 0.4171, 0.1179, 0.5564], ["O", 0.166, 0.1435, 0.0945], ["O", 0.1195, 0.8414, 0.0447], ["Al", 0.6557, 0.879, 0.9843], ["O", 0.6884, 0.6609, 0.7676], ["N", 0.2488, 0.2914, 0.8803], ["N", 0.805, 0.3778, 0.1521], ["Al", 0.7502, 0.802, 0.7932], ["Al", 0.842, 0.7655, 0.0065], ["O", 0.3046, 0.9446, 0.4295], ["O", 0.7456, 0.2271, 0.8209], ["Al", 0.0674, 0.1269, 0.1964], ["O", 0.9484, 0.3712, 0.9832], ["O", 0.671, 0.639, 0.5228], ["N", 0.0328, 0.7397, 0.2272], ["N", 0.0361, 0.4907, 0.1961], ["Al", 0.0576, 0.5526, 0.7394], ["Al", 0.5144, 0.2787, 0.176], ["Al", 0.5895, 0.9353, 0.4158], ["O", 0.5258, 0.9133, 0.5484], ["Al", 0.7388, 0.7798, 0.5201], ["O", 0.1348, 0.75, 0.4498], ["Al", 0.307, 0.1917, 0.6214], ["Al", 0.1668, 0.9473, 0.6854], ["Al", 0.3011, 0.0971, 0.0836], ["N", 0.4993, 0.6115, 0.952], ["N", 0.7731, 0.8851, 0.0931], ["N", 0.3421, 0.334, 0.6509], ["Al", 0.9565, 0.3687, 0.1364], ["Al", 0.7279, 0.2276, 0.6723], ["O", 0.3409, 0.9962, 0.1917], ["N", 0.3029, 0.0271, 0.9433], ["Al", 0.6463, 0.582, 0.2659], ["N", 0.3818, 0.2251, 0.1166], ["N", 0.6154, 0.3043, 0.5853], ["Ga", 0.4606, 0.003, 0.908], ["Ga", 0.8076, 0.3074, 0.9417], ["O", 0.1695, 0.6059, 0.0268], ["Al", 0.025, 0.8065, 0.793], ["Al", 0.0882, 0.3954, 0.3174], ["O", 0.0142, 0.2629, 0.2312], ["O", 0.4391, 0.3298, 0.3016], ["Ga", 0.5882, 0.6257, 0.6529], ["Al", 0.26, 0.0284, 0.3191], ["O", 0.0418, 0.8461, 0.6472], ["O", 0.2339, 0.621, 0.2437], ["Al", 0.3861, 0.9723, 0.5585], ["Al", 0.4319, 0.5719, 0.8116], ["Al", 0.5604, 0.1579, 0.5489], ["O", 0.1658, 0.5023, 0.4132], ["N", 0.5075, 0.8894, 0.0176], ["O", 0.1025, 0.6811, 0.8118], ["O", 0.9376, 0.5318, 0.8096], ["O", 0.5024, 0.476, 0.5039]]}, "structure_after_r2scan": {"lattice_angstrom": [[12.216, -0.211, -0.091], [-0.211, 11.606, -0.12], [-0.091, -0.12, 11.657]], "sites_fractional": [["O", 0.9693, 0.0179, 0.137], ["Al", 0.3761, 0.6802, 0.2759], ["O", 0.1199, 0.4205, 0.6839], ["Al", 0.7238, 0.3433, 0.2766], ["O", 0.6259, 0.2231, 0.241], ["O", 0.4511, 0.6861, 0.7116], ["O", 0.557, 0.1275, 0.9263], ["O", 0.1245, 0.9134, 0.8219], ["Al", 0.4824, 0.3827, 0.631], ["Al", 0.8288, 0.0283, 0.1131], ["O", 0.8041, 0.6158, 0.3009], ["O", 0.8722, 0.7208, 0.5278], ["N", 0.3135, 0.7753, 0.8937], ["O", 0.2079, 0.3786, 0.2212], ["Al", 0.4512, 0.9079, 0.1633], ["O", 0.7127, 0.8492, 0.6425], ["Al", 0.4963, 0.469, 0.364], ["O", 0.0146, 0.353, 0.4528], ["Al", 0.7049, 0.1357, 0.331], ["Al", 0.0955, 0.4598, 0.5374], ["Al", 0.3096, 0.2841, 0.2552], ["Al", 0.275, 0.805, 0.4794], ["Al", 0.8881, 0.516, 0.9379], ["Al", 0.4935, 0.5398, 0.1032], ["Al", 0.6968, 0.467, 0.0825], ["Al", 0.2137, 0.512, 0.144], ["N", 0.7374, 0.4763, 0.9357], ["Al", 0.123, 0.6325, 0.3363], ["Al", 0.4306, 0.7511, 0.9965], ["Al", 0.222, 0.6406, 0.8903], ["O", 0.7707, 0.0318, 0.254], ["N", 0.6895, 0.942, 0.8452], ["O", 0.5264, 0.4864, 0.7426], ["O", 0.0438, 0.5912, 0.5986], ["Al", 0.2507, 0.3919, 0.7534], ["O", 0.5602, 0.4008, 0.0966], ["O", 0.709, 0.7335, 0.939], ["O", 0.7951, 0.2531, 0.3731], ["N", 0.6894, 0.8154, 0.3802], ["Al", 0.2189, 0.8937, 0.9356], ["Al", 0.9331, 0.6208, 0.2236], ["N", 0.2128, 0.0946, 0.6804], ["N", 0.4896, 0.5863, 0.2629], ["O", 0.9874, 0.6159, 0.3957], ["Al", 0.6477, 0.5941, 0.8889], ["Al", 0.0676, 0.6972, 0.0715], ["Al", 0.8558, 0.589, 0.4434], ["Al", 0.3772, 0.809, 0.7459], ["O", 0.5593, 0.9297, 0.2604], ["Al", 0.7077, 0.8875, 0.2432], ["O", 0.8904, 0.8015, 0.8478], ["O", 0.4737, 0.9297, 0.7639], ["O", 0.3922, 0.7651, 0.1482], ["O", 0.1227, 0.0094, 0.2792], ["Ga", 0.244, 0.1378, 0.8329], ["N", 0.6462, 0.4531, 0.3471], ["Ga", 0.3277, 0.3355, 0.004], ["O", 0.6262, 0.0736, 0.4354], ["O", 0.8184, 0.4543, 0.5017], ["Ga", 0.0586, 0.8926, 0.1894], ["Al", 0.8782, 0.3137, 0.4907], ["O", 0.6537, 0.6003, 0.1319], ["Al", 0.6676, 0.4476, 0.504], ["Al", 0.0221, 0.723, 0.5274], ["Al", 0.6095, 0.9504, 0.6942], ["O", 0.8488, 0.2393, 0.6099], ["N", 0.921, 0.6431, 0.0454], ["O", 0.3799, 0.7433, 0.409], ["N", 0.2915, 0.861, 0.6299], ["Al", 0.6916, 0.0985, 0.8922], ["O", 0.6458, 0.0982, 0.6668], ["O", 0.7838, 0.131, 0.0162], ["O", 0.2567, 0.1825, 0.3447], ["O", 0.3471, 0.4791, 0.0802], ["N", 0.2876, 0.5294, 0.8182], ["N", 0.4254, 0.1229, 0.5549], ["O", 0.1674, 0.1375, 0.091], ["O", 0.1235, 0.8423, 0.0401], ["Al", 0.6539, 0.8717, 0.9818], ["O", 0.6756, 0.6607, 0.7537], ["N", 0.2522, 0.2903, 0.8763], ["N", 0.7955, 0.3709, 0.1455], ["Al", 0.7482, 0.8009, 0.7862], ["Al", 0.8402, 0.7635, 0.0011], ["O", 0.3025, 0.9504, 0.4319], ["O", 0.7466, 0.2299, 0.8316], ["Al", 0.0677, 0.1271, 0.1897], ["O", 0.9394, 0.3759, 0.9856], ["O", 0.6745, 0.619, 0.5261], ["N", 0.0426, 0.7391, 0.2234], ["N", 0.0293, 0.4953, 0.2091], ["Al", 0.0484, 0.5442, 0.74], ["Al", 0.5106, 0.2852, 0.1793], ["Al", 0.5828, 0.9207, 0.416], ["O", 0.5229, 0.9101, 0.5516], ["Al", 0.7375, 0.7659, 0.518], ["O", 0.1463, 0.7454, 0.447], ["Al", 0.3098, 0.1929, 0.6056], ["Al", 0.1683, 0.9405, 0.676], ["Al", 0.3, 0.0999, 0.0812], ["N", 0.5019, 0.6152, 0.9543], ["N", 0.7691, 0.8776, 0.0939], ["N", 0.3399, 0.3395, 0.6417], ["Al", 0.9486, 0.3743, 0.1392], ["Al", 0.728, 0.2344, 0.681], ["O", 0.3419, 0.0017, 0.1926], ["N", 0.3087, 0.0286, 0.9382], ["Al", 0.6529, 0.6055, 0.2834], ["N", 0.3792, 0.2327, 0.1166], ["N", 0.6192, 0.3122, 0.5897], ["Ga", 0.463, 0.0063, 0.9095], ["Ga", 0.7962, 0.3045, 0.9682], ["O", 0.1666, 0.6, 0.0265], ["Al", 0.0234, 0.803, 0.7856], ["Al", 0.0868, 0.389, 0.3137], ["O", 0.012, 0.2623, 0.2242], ["O", 0.4376, 0.3416, 0.3053], ["Ga", 0.5687, 0.6165, 0.6423], ["Al", 0.2616, 0.0361, 0.3214], ["O", 0.0473, 0.838, 0.6372], ["O", 0.2426, 0.6215, 0.2484], ["Al", 0.3898, 0.9741, 0.5636], ["Al", 0.4275, 0.5698, 0.8166], ["Al", 0.5667, 0.1577, 0.551], ["O", 0.1636, 0.4951, 0.4122], ["N", 0.5104, 0.8914, 0.0175], ["O", 0.0968, 0.6757, 0.8176], ["O", 0.9261, 0.525, 0.7998], ["O", 0.5054, 0.4886, 0.5182]]}, "run_times": ["r²SCAN and HSE06 on the channel's crystal in our DFT code (4 atoms): 11 s on 16 vCPUs (Intel Xeon).", "melt, quench and vibrations of the glass with PET-MAD, 6 runs (129 atoms): 2,273 to 2,385 s each on 4 vCPUs (AMD EPYC).", "r²SCAN relaxation of the glass in our DFT code, 6 runs (129 atoms): 110 to 417 s each on 16 vCPUs (AMD EPYC, Intel Xeon).", "levels of the glass in our DFT code, once with HSE06 and twice with dielectric-dependent PBE0, 6 runs (129 atoms): 195 to 565 s each on 16 vCPUs (Intel Xeon).", "melt and quench of the insulator on the channel with PET-MAD, 10 runs (314 atoms): 904 to 1,890 s each on 16 vCPUs (AMD EPYC, Intel Xeon).", "r²SCAN relaxation of the stack in our DFT code, 10 runs (404 atoms): 297 to 702 s each on 16 vCPUs (AMD EPYC, Intel Xeon)."]}